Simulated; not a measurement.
{"formula": "Ag2Ti4O9", "space_group": "C2/m", "property": "large polarons", "method": {"name": "r²SCAN, by Fröhlich's model and Feynman's solution of it, from the band masses, the Born charges and the vibrations at Γ", "program": "dft", "known_error": "In our tests on six simple semiconductors and halides, the electrons' coupling lay within 20% of the value that follows from measurements in five (listed by Devreese, arXiv:cond-mat/0004497) and was half of it in CuCl (whose measured phonon we took from memory), and holes, edges of d or f bands and compounds of Pb, Bi or Po weren't tested."}, "notes": ["Masses are in electron masses, at the polar phonons' energy from each band edge, and α is the Fröhlich coupling. The model leaves out short-range forces, which can trap a carrier whatever its α.", "Here k is in the reciprocal vectors of the cell that is given.", "The remaining notes are on the crystal's structure and ground state.", "r²SCAN puts Cu's and Ag's filled d levels too high, so such a compound's gap is typically 0.8 to 1.5 eV too narrow, and can close."], "structure": {"cell": {"a": 17.558, "b": 3.721, "c": 12.132, "beta": 110.05}, "sites": [["Ag", "4i", 0.0187, 0, 0.38], ["Ag", "4i", 0.0599, 0, 0.1582], ["Ti", "4i", 0.2564, 0, 0.8363], ["Ti", "4i", 0.3017, 0, 0.6085], ["Ti", "4i", 0.3454, 0, 0.3818], ["Ti", "4i", 0.3854, 0, 0.1441], ["O", "4i", 0.144, 0, 0.8439], ["O", "4i", 0.1873, 0, 0.6333], ["O", "4i", 0.229, 0, 0.421], ["O", "4i", 0.2708, 0, 0.2058], ["O", "4i", 0.3189, 0, 0.9815], ["O", "4i", 0.3437, 0, 0.7662], ["O", "4i", 0.3881, 0, 0.5505], ["O", "4i", 0.4306, 0, 0.3348], ["O", "4i", 0.4813, 0, 0.136]], "relaxed_in": "r²SCAN", "starting_structure": "a calculated one from the Materials Cloud three-dimensional crystals database, as copied in the data set Massive Atomic Diversity"}, "values": {"electron_frohlich_coupling": 5.28, "electron_polaron_binding_meV": null, "electron_polaron_mass_m_e": null, "hole_frohlich_coupling": null, "hole_polaron_binding_meV": null, "hole_polaron_mass_m_e": null, "mean_longitudinal_polar_phonon_meV": 73}, "ground_state": {"method": "r²SCAN", "program": "dft", "energy_above_hull_meV_per_atom": 20, "magnetic_order": "none"}, "notes_on_the_results": {"notes": ["ε∞ is 5.36 and ε₀ is 19.3, and 1/ε∞ − 1/ε₀, as a mean over directions, is 0.134. The longitudinal polar modes that screen most lie between 38 and 107 meV.", "Electrons, at the zone-boundary point k = (1, 0, 0): the conductivity mass is 3.9, and α uses ⟨√m⟩² = 7.4. Summed over the polar modes, α is 5.28, and with a mean phonon of 71 meV the length √(ħ/2mω) is 2.7 Å. The polaron is bound by 404 meV, and its mass is 53. With the band's anisotropy, the coupling adds to the polaron's mass, to first order, as α = 9.11 would in a round band. By direction and band, the masses run from about 1.3 to 100 or more, so one mass stands for them only roughly. The polaron's binding and mass count as no value, and α is rough, since the length is too short for a model that treats the crystal as a continuum. Many carriers would lie further from the edge than the band was followed, so the conductivity mass and the polaron's mass are rough.", "Holes, at the zone-boundary point k = (0, 0, 0.5): by our interpolation, one of their bands is flat, or curves the other way, in some direction, so no mass is given, and the model isn't applied.", "Each band within 0.12 eV of an edge is calculated out to 0.4 Å⁻¹ from it, and interpolated smoothly between the calculated directions. The conductivity mass is from the carriers' mean squared speed in those bands, by Boltzmann's weights. Their kT is set to two fifths of the phonons' energy, so that a parabolic band's current would be carried at that energy.", "For the coupling and the range of masses, a band is taken as a parabola in each direction, which understates α and the polaron's mass where it flattens further out. Where it doesn't reach the phonons' energy, the parabola is fitted where it comes nearest to that, and is rough. In the coupling, a split-off band counts by its Boltzmann factor at 300 K, or is left out if it's over 0.04 eV away and flat in some direction. A polaron's mass is the conductivity mass times the factor that Feynman's whole solution gives for the ellipsoid that best fits its band."]}, "run_times": {"this_property": ["r²SCAN DFPT Γ-point phonons, permittivity and Born charges with their ground state (30 atoms, 60 k-points, further k-points of its own for the field's response): 2.0 min on 16 vCPUs (AMD EPYC).", "r²SCAN single point with band energies, 2 runs (30 atoms, 36 k-points, bands at 105 k-points): 24 to 28 s each on 16 vCPUs (AMD EPYC).", "r²SCAN single point with band energies (30 atoms, 36 k-points, bands at 169 k-points): 4.6 min on 4 vCPUs (Intel Xeon).", "Together these used 64 vCPU-minutes."]}}